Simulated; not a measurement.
{"formula": "Sm5Ir3", "space_group": "P4/ncc", "property": "Bader charges", "method": {"name": "r²SCAN, with Bader's analysis of the density", "program": "our DFT code", "known_error": "In our tests on ten compounds of lanthanides with 4f in the core, our DFT code's charge on the lanthanide was 0.03 to 0.08 e higher than VASP's, and no other element's differed by more."}, "notes": ["Sites are numbered by element in the order of the structure's list, and are given only where an element's atoms differ by 0.05 e or more.", "A Bader charge is not an oxidation state: in a salt it's usually smaller, and in an alloy it also counts how the atoms share the space.", "Our own script averages the atoms' charges, and gives any maximum of the density on a bond between two like atoms of a non-metal or metalloid to those atoms.", "Electrons between the atoms, as in an electride, count as an atom's unless the density has a maximum there.", "The values leave out spin–orbit coupling.", "The remaining notes are on the crystal's structure and ground state.", "Sm is calculated as trivalent, with its 4f electrons held in the core, so their moment and levels are left out. Its PAW file is pslibrary's, regenerated with an added f projector that was set by agreement with VASP.", "The ground state's values with spin–orbit coupling are our DFT code's without it, plus the changes that VASP finds in r²SCAN, since our DFT code can't add it with our PAW files that hold 4f electrons in the core."], "caution": "The crystal's structure or ground state is in some doubt; see the notes after the results.", "structure": {"origin_choice": 2, "cell": {"a": 11.065, "c": 6.479}, "sites": [["Sm", "4b", 0.75, 0.25, 0], ["Sm", "16g", 0.0424, 0.16, 0.1132], ["Ir", "4c", 0.25, 0.25, 0.371], ["Ir", "8f", 0.0966, 0.9034, 0.25]], "relaxed_in": "r²SCAN", "starting_structure": "a calculated one from the Materials Project"}, "values": {"mean_charges_e": {"Sm": 1.32, "Ir": -2.2}, "charges_of_unlike_sites_e": {"Sm1": 1.13, "Sm2": 1.37, "Ir1": -1.87, "Ir2": -2.37}, "mean_basin_volumes_Å3": {"Sm": 20.2, "Ir": 32.4}}, "ground_state": {"method": "r²SCAN", "program": "our DFT code", "energy_above_hull_meV_per_atom": 0, "magnetic_order_without_4f_moments": "none"}, "notes_on_the_results": {"notes": ["The remaining notes are on the crystal's structure and ground state.", "Learned potentials relaxed some other structures of this formula and put them higher, and DFT didn't calculate them, so one may still be lower."]}, "run_times": {"this_property": ["Our DFT code, r²SCAN single point with Bader charges (32 atoms, 128 k-points): 51 s on 16 vCPUs (AMD EPYC)."]}}